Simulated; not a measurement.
{"formula": "LaNi2Ir", "space_group": "R-3m", "property": "relaxed structure and formation energy", "method": {"name": "r²SCAN", "program": "dft", "known_error": "On alloys and other crystals with few anions or none in our tests, it missed measured formation enthalpies by 0.05 eV per atom and volumes by 1.5% on average. Its competing phases and elements may have used any of our builds. Put on one zero, their energies agreed within 0.13 meV per atom in nine of ten, but about one magnetic run in fifty ended in another state."}, "notes": ["A learned potential took the relaxation's first steps, and DFT finished it. No distortion of lower symmetry was looked for, except any that an order of spins or orbitals brings, so the crystal may be unstable against one.", "The values with spin–orbit coupling rest on a further run, with no atom moved. All the others leave it out.", "The hull is built from a list of measured and predicted phases of these elements, in the same method. Most of those were relaxed by a learned potential and then loosely by DFT, which in a few left the potential's cell as it was.", "In our tests the cohesive energies of 22 transition metals missed by 0.4 eV per atom on average, and a compound carries its elements' errors in proportion.", "The states at the Fermi level are averaged over about 0.1 eV.", "The formation energy is relative to double hcp La, ferromagnetic fcc Ni and fcc Ir.", "Our list of phases has no other structure of this formula, so none was compared."], "values": {"formation_energy_eV_per_atom": -0.414, "energy_above_hull_meV_per_atom": 46, "cohesive_energy_eV_per_atom": 5.5, "band_gap_eV": 0.0, "states_at_fermi_level_per_eV_per_atom": 0.34, "unenhanced_sommerfeld_coefficient_mJ_per_K2_per_mol_of_atoms": 0.81, "density_g_per_cm3": 10.16, "volume_Å3_per_atom": 18.33, "magnetic_order": "none", "formation_energy_with_spin_orbit_eV_per_atom": -0.416, "band_gap_with_spin_orbit_eV": 0.0, "states_at_fermi_level_with_spin_orbit_per_eV_per_atom": 0.44, "dimensions_of_bonding": 3, "is_polar": false, "nearest_neighbours_Å": {"Ni–Ir": 2.45, "La–Ni": 2.68}, "neighbours": {"La": "8 Ni (2 at 2.68 and 6 at 3.20 Å, the nearest two 180° apart) and 6 Ir at 3.41 Å", "Ni": "3 Ir at 2.45 Å, 3 Ni at 2.51 Å and 4 La (1 at 2.68 and 3 at 3.20 Å)", "Ir": "6 Ni at 2.45 Å and 6 La at 3.41 Å [distorted icosahedron]"}, "lowest_mixture_of_other_formulas": [{"formula": "LaNi5", "space_group": "P6/mmm", "share_of_atoms": 0.5, "formation_energy_eV_per_atom": -0.235, "structure_is_from": "the Materials Project"}, {"formula": "La2NiIr3", "space_group": "R-3m", "share_of_atoms": 0.5, "formation_energy_eV_per_atom": -0.683, "structure_is_by_analogy": true}], "energy_above_that_mixture_meV_per_atom": 46}, "structure": {"cell": {"a": 4.217, "c": 14.286}, "sites": [["La", "3a", 0, 0, 0], ["Ni", "6c", 0, 0, 0.1878], ["Ir", "3b", 0, 0, 0.5]], "relaxed_in": "r²SCAN", "before_relaxation": {"source": "a calculated one from the Alexandria database", "space_group": "R-3m", "cell": {"a": 4.248, "c": 14.318}, "sites": [["La", "3a", 0, 0, 0], ["Ni", "6c", 0, 0, 0.1903], ["Ir", "3b", 0, 0, 0.5]]}}, "notes_on_the_results": {"notes": ["No lower state came from starting with parallel spins."]}, "run_times": {"relaxation_and_ground_state": ["The learned potential PET-OMat, first guess at the structure, which DFT may not use (4 atoms): 8 s on 4 vCPUs (Intel Xeon).", "r²SCAN single point, 4 runs (4 atoms): from 5 s (500 k-points, light settings) to 8 s (500 k-points, spin-polarised, light settings) on 4 vCPUs (AMD EPYC), summing to 27 s.", "r²SCAN relaxation (4 atoms, 675 k-points, 6 steps): 11 s on 4 vCPUs (AMD EPYC).", "r²SCAN relaxation (4 atoms, 3,125 k-points, 5 steps): 16 s on 16 vCPUs (AMD EPYC).", "r²SCAN single point with band energies (4 atoms, 675 k-points, bands at 317 k-points): 12 s on 4 vCPUs (AMD EPYC).", "r²SCAN single point with density of states (4 atoms, 1,960 k-points): 16 s on 4 vCPUs (AMD EPYC).", "r²SCAN+SOC single point with density of states (4 atoms, 1,960 k-points): 30 s on 16 vCPUs (AMD EPYC).", "Together these used 17 vCPU-minutes."]}}